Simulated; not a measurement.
{"formula": "BaMgTe2O7", "space_group": "Ama2", "property": "point defect", "of": {"defect": "Te vacancy", "site_is_one_of": [["Te", "4b", 0.25, 0.4221, 0.7383], ["Te", "4b", 0.25, 0.4263, 0.2553]]}, "method": {"name": "DD-RSH-CAM supercell at one k-point, with the atoms held where r²SCAN left them after a search in PBEsol, and corrected for its size", "program": "VASP 6.6.1, with our DFT code for the band gap and the permittivities, and pydefect 0.10.1 for the correction", "known_error": "Seven anion vacancies' levels were 0.2 eV from measured ones on average."}, "notes": ["Charges from +4 to −2 were calculated, in a supercell of 88 atoms whose images lie 10.1 Å apart. There, at one mean-value k-point, away from Γ, VASP relaxed 26 defect structures with PBEsol, and then, with r²SCAN, the best at each charge that the defect held. A relaxation stops, often at its first step in the second functional, once it is predicted to gain under 4 meV more in the first or 8 meV in the second, and that gain is counted. One that runs out of steps may have up to 50 meV left. The size correction (after Kumagai and Oba) uses a static permittivity of 9.1 to 18.9 by axis.", "Each charge's spin was chosen at a k-point that splits degenerate levels, and in PBEsol unless another came close there, so a higher one may be the true one. Only the nearest neighbours are listed, so longer bonds may be left out.", "The remaining notes are on the crystal's structure and ground state.", "The gap in r²SCAN is typically 20 to 30% too narrow, by our tests."], "caution": "Some of these results are doubtful; see the notes after them.", "structure": {"cell": {"a": 5.579, "b": 15.279, "c": 7.324}, "sites": [["Ba", "4b", 0.25, 0.2088, 0], ["Mg", "4b", 0.25, 0.1175, 0.4856], ["Te", "4b", 0.25, 0.4221, 0.7383], ["Te", "4b", 0.25, 0.4263, 0.2553], ["O", "4a", 0, 0, 0.125], ["O", "4b", 0.25, 0.364, 0.4975], ["O", "4b", 0.25, 0.4857, 0.9641], ["O", "8c", 0.0057, 0.1439, 0.6879], ["O", "8c", 0.0061, 0.3444, 0.8089]], "relaxed_in": "r²SCAN", "starting_structure": "a measured one from the Crystallography Open Database"}, "values": {"host_band_gap_eV": 5.3, "stable_charges": null, "transition_levels": [{"charges": "+3/+2", "above_valence_band_eV": 1.56, "below_conduction_band_eV": 3.74}, {"charges": "+2/+1", "above_valence_band_eV": 1.58, "below_conduction_band_eV": 3.72}, {"charges": "+1/0", "above_valence_band_eV": 2.65, "below_conduction_band_eV": 2.65}, {"charges": "0/-2", "above_valence_band_eV": null, "below_conduction_band_eV": null}]}, "ground_state": {"method": "r²SCAN", "program": "our DFT code", "energy_above_hull_meV_per_atom": 0, "magnetic_order": "none"}, "notes_on_the_results": {"notes": ["VASP then ran DD-RSH-CAM on six of the defect's structures and on the perfect cell, with the atoms held. Those are the states that were stable in r²SCAN or might become so, and the hybrid hasn't tested any other charge. The valence-band top is the perfect cell's highest level, moved by r²SCAN's step from its k-point to the true top, and the gap of 5.3 eV is DD-RSH-CAM's by our DFT code. These values leave out spin–orbit coupling, which hardly changes the ground state's gap. DD-RSH-CAM's share of exact exchange falls from 100% at short range to 27% at long range, which is the inverse of the crystal's electronic permittivity, and is half way between at 0.3 Å.", "The study in r²SCAN has these doubts. At a charge of −2, but for the move of the conduction-band bottom to HSE06's, electrons are bound hardly more deeply than in the perfect crystal, if at all, and may lie on the host. So that charge isn't counted. A separate search, for the crystal's doping limits, found this defect lower, with a formation energy at the valence-band top of 10.74 eV at a charge of −2, 14.15 eV at −3, 18.33 eV at −4, 21.19 eV at −5 and 25.60 eV at −6, though perhaps on another site. So a stable charge or a level may be missing or wrong here. Whether a charge more negative than 0 is stable isn't known, since that turns on an energy that this method can't give. The hybrid ran only on its structures, so a level beside a charge of −2 isn't settled here either.", "As the Fermi level rises through the gap, the defect's charge seems to go from +3 to +2, then +1, then 0, then −2. (+3/+2) lies 1.56 eV above the valence-band top and 3.74 eV below the conduction-band bottom. (+2/+1) lies 1.58 eV above the valence-band top and 3.72 eV below the conduction-band bottom. (+1/0) lies 2.65 eV above the valence-band top and 2.65 eV below the conduction-band bottom. (0/−2) isn't settled, and came out 4.00 eV above the valence-band top and 1.30 eV below the conduction-band bottom. It takes more than one electron at once (negative U), and there the charge −1 lies 0.28 eV higher.", "Counting from the valence-band top, the study from r²SCAN's energies, in HSE06's gap of 3.8 eV, has (+3/+2) at 0.50 eV; (+2/+1) at 0.59 eV; (+1/0) at 1.67 eV; (0/−2) at 3.14 eV. That puts (+3/+2) 3.31 eV, (+2/+1) 3.22 eV, (+1/0) 2.15 eV and (0/−2) 0.67 eV below HSE06's conduction-band bottom. Not all of that study's levels are settled.", "At a charge of 0, one O atom nearby moves 1.9 Å, into the empty site, and then has 2 O at 1.41 to 1.51 Å. At a charge of +1, with one unpaired electron and 95% of the atoms' spin on two O, one O atom nearby moves 2.0 Å, into the empty site, and then has 2 O at 1.33 to 1.47 Å. At a charge of −2, one O atom nearby moves 1.7 Å, and then has 2 O at 1.47 Å, while one other O atom moves 0.9 Å. At a charge of +2, with two unpaired electrons and 90% of the atoms' spin on three O, one O atom nearby moves 2.2 Å, into the empty site, and then has 2 O at 1.32 to 1.44 Å. At a charge of +3, with one unpaired electron and 89% of the atoms' spin on three O, one O atom nearby moves 1.8 Å, into the empty site, and then has 1 O at 1.33 Å, while one other O atom moves 1.0 Å, and 4 atoms have between them formed 2 O–O bonds of 1.24 to 1.33 Å.", "At a charge of +3, DD-RSH-CAM leaves a force of 4.1 eV/Å, net of any in the perfect cell, on an atom, so that state might gain up to some tenths of an eV by relaxing.", "It didn't settle on every site, so a lower one may have been missed.", "The charge +2 is stable by only 0.01 eV, which is within this method's error, so it may not be stable at all. In the study in r²SCAN, the last hole at a charge of +3 and +2 is bound hardly more deeply, if at all, than one that traps itself in the perfect crystal, which gains 0.63 eV with its self-interaction avoided. So it may belong or pass to the host, and those charges may not be stable. In our tests on nine oxides of Zn, Cd or main-group metals, DD-RSH-CAM's gap was always wider than the measured one, by 0.7 eV on average. So this gap may be too wide, and levels may lie nearer one edge or both than is given."]}, "run_times": {"this_property": ["Our DFT code, r²SCAN DFPT permittivity and Born charges with their ground state (22 atoms, 48 k-points, further k-points of its own for the field's response): 36 s on 16 vCPUs (AMD EPYC).", "Our DFT code, RPA@r²SCAN dielectric matrix at one q-point with its ground state (22 atoms, 4 k-points, 1,302 empty bands, 150 eV screening cutoff): 49 s on 16 vCPUs (AMD EPYC).", "Our DFT code, DD-RSH-CAM single point (22 atoms, 36 k-points): 87 s on 16 vCPUs (AMD EPYC).", "Our DFT code, DD-RSH-CAM's screened stand-in single point with band energies (22 atoms, 36 k-points, bands at 1 k-point): 2.1 min on 16 vCPUs (AMD EPYC).", "Our DFT code, r²SCAN single point (22 atoms, 36 k-points): 17 s on 4 vCPUs (AMD EPYC).", "Our DFT code, HSE06 single point with band energies (22 atoms, 36 k-points, bands at 1 k-point): 2.0 min on 16 vCPUs (AMD EPYC).", "Our DFT code, r²SCAN single point with band energies (22 atoms, 64 k-points, bands at 4 k-points): 23 s on 4 vCPUs (AMD EPYC).", "Our DFT code, r²SCAN DFPT Γ-point phonons, permittivity and Born charges with their ground state (22 atoms, 48 k-points, further k-points of its own for the field's response): 2.4 min on 16 vCPUs (AMD EPYC).", "pydefect, finite-size charge corrections, 34 runs: 2 to 4 s each on 4 vCPUs (AMD EPYC), summing to 89 s.", "Its runs, timed or not, include those on the perfect crystal, and the semilocal search for the defect's structures."]}}